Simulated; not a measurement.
{"material": "amorphous SiO₂/largely crystalline HfO₂ with an oxide layer of 50% La and 50% Zr", "family": "dipole layers between amorphous silica and largely crystalline hafnia", "design": {"dopant": "Zr", "codopant": "La", "share": 50}, "added_cations_1e14_per_cm2": {"La": 3.63, "Zr": 3.63}, "method": "Learned potentials made this structure. NEP89 quenched the two films, and PET-MAD relaxed them, and then, with every mass set to 25 u, melted the middle of the stack at 5000 K, held it at 3200 K for 4.5 ps, cooled it to 1400 K in 9 ps and then to 100 K, and relaxed it. r²SCAN at 500 eV (PAW, Γ point, dipole correction) then relaxed it for up to 12 steps, towards 0.12 eV/Å. Atoms tagged 0 stayed where the potentials put them, and those tagged 2 moved as one body. The undoped stacks' and crystalline oxides' values were calculated beforehand in the DFT code, with the same PAW files. A threshold shift is the vacuum step of a blank, which is the same stack with a layer of HfO₂, less this stack's.", "check_against_measurements": "This method missed its check: for six elements, differences between mean shifts were 0.32 V off, where 0.25 was allowed and predicting no change gives 0.44. That supports a large change's direction, and not its size. The other quantities are unchecked. No measured shift was compared for Zr.", "limits": "There is no silicon channel, gate metal or fixed charge, and the layer was put at the interface by hand. The potentials have no explicit long-range electrostatics. PET-MAD's energies favour large dipoles more than r²SCAN's do, so it probably exaggerates differences between layers. The slab's free faces can set its gap. The melt's height is fixed by an assumed volume for each oxide, which the added thickness mostly repeats.", "note": "This is one small glass. Its step scatters from glass to glass by 0.6 to 1.2 V, depending on the layer, so only the mean of many is a prediction. A state's shares are as the DFT code divides it among the atoms, and another division would give other shares.", "zero_of_the_shifts": "The blank only adds HfO₂ to HfO₂, which should shift nothing, yet its vacuum step lies 0.26 ± 0.05 V from that of the stack with no layer, for an unknown cause. So the zero of these shifts is unsure by about that much, and those from the blank were mostly more negative than the measured ones.", "threshold_shift_of_all_cells_V": {"mean": -0.437, "standard_error": 0.067, "cells": 128, "mean_from_the_stack_with_no_layer": -0.173}, "r2SCAN": {"vacuum_step_hafnia_less_silica_eV": -0.391, "slab_gap_eV": 4.209, "highest_filled_state_shares": {"O": 0.95, "Si": 0.0, "Hf": 0.04, "Zr": 0.0, "La": 0.0}, "lowest_empty_state_shares": {"O": 0.62, "Si": 0.2, "Hf": 0.04, "Zr": 0.04, "La": 0.11}, "threshold_shift_V": -1.023, "largest_force_left_eV_per_angstrom": 0.082, "dopants": {"La": {"effective_coordination_number": 5.09, "oxygen_bond_angstrom": 2.407, "share_of_its_oxygens_on_Si": 0.28, "share_of_its_oxygens_on_Hf": 0.61}, "Zr": {"effective_coordination_number": 5.93, "oxygen_bond_angstrom": 2.115, "share_of_its_oxygens_on_Si": 0.2, "share_of_its_oxygens_on_Hf": 0.7}}, "Si_O_Si_bridges": 44, "oxygens_on_one_Si": 8, "O_O_bonds": 0}, "structure_from_the_learned_potentials": {"cell_angstrom": [10.5, 10.5, 29.0], "elements": "O O O O O Si Si O Si Si Si O Si Si O O O Si O Si Si O O Si Si Si O O O O O Si O O O O O O O O Si O O O Si O O O O O O O O Si O O O Si Si O Si Si Si O Si O Si O O O O O Hf O O O Hf O Hf O O O O O O O Hf O O O Hf Hf O O O O Hf O O O O O O Hf Hf O Hf O Hf O O Hf O O Hf Hf O O Hf O Hf O Hf O Hf O Hf O O Hf O Hf O O Hf O O O O O O O Hf Hf O O Zr O O O Zr La O O O Zr O O Zr O La O La O La O", "tags": "1010110000001111001011010011000100110011101000010101110010110100101101102112222212121122122122212121111111122221112221122112111222121212212112111111111111111111111111", "positions_angstrom": [[8.875, 7.771, 10.392], [6.463, 9.793, 5.084], [5.669, 7.639, 14.557], [7.145, 3.904, 5.465], [6.301, 4.024, 13.648], [9.441, 0.688, 8.899], [5.062, 9.721, 5.922], [4.737, 3.018, 6.008], [2.286, 0.317, 6.002], [1.471, 7.931, 7.271], [6.609, 5.971, 8.357], [3.157, 4.156, 7.738], [2.553, 2.186, 14.046], [9.362, 4.574, 11.922], [1.437, 8.075, 8.854], [9.19, 0.7, 18.051], [5.326, 6.929, 7.983], [5.747, 4.28, 6.2], [3.597, 8.183, 10.54], [3.699, 2.698, 7.198], [10.011, 8.821, 10.956], [2.59, 3.025, 9.944], [3.79, 0.089, 5.366], [7.411, 2.877, 13.574], [8.681, 3.822, 6.033], [6.807, 9.943, 8.351], [10.092, 9.985, 9.782], [0.981, 7.994, 11.228], [4.597, 8.189, 5.812], [6.177, 4.528, 7.75], [0.676, 4.201, 8.377], [3.797, 1.889, 9.878], [8.748, 3.639, 7.653], [8.982, 10.395, 5.145], [2.773, 3.815, 14.065], [6.852, 6.023, 9.942], [1.889, 9.407, 6.713], [8.011, 6.479, 7.636], [9.854, 2.106, 9.542], [7.794, 0.582, 8.957], [2.171, 4.361, 9.036], [4.516, 2.015, 8.417], [4.099, 1.486, 13.714], [9.978, 0.842, 7.361], [9.97, 1.032, 5.745], [5.452, 10.163, 7.461], [8.366, 7.775, 5.322], [3.542, 0.26, 9.983], [2.732, 6.909, 7.018], [8.315, 5.82, 12.134], [0.962, 0.732, 5.138], [4.712, 2.203, 11.194], [5.05, 10.157, 11.985], [2.134, 7.463, 10.16], [9.45, 2.54, 5.386], [2.49, 1.681, 6.875], [9.539, 9.386, 12.383], [7.912, 9.303, 5.663], [4.547, 9.555, 10.496], [5.969, 9.356, 9.682], [9.066, 6.73, 6.377], [7.7, 6.876, 11.063], [4.341, 6.862, 6.673], [4.889, 5.607, 5.768], [5.12, 1.262, 12.459], [9.337, 5.275, 5.695], [9.759, 3.612, 8.95], [6.619, 7.654, 11.962], [0.046, 7.358, 6.707], [2.338, 5.808, 9.892], [9.404, 4.476, 10.273], [7.828, 9.237, 7.297], [9.621, 9.365, 22.376], [1.59, 5.809, 19.695], [1.362, 7.914, 18.068], [0.234, 0.615, 22.097], [6.953, 7.615, 23.467], [5.802, 2.365, 23.906], [4.362, 2.363, 22.387], [2.993, 9.356, 23.849], [1.471, 1.304, 13.303], [0.549, 5.865, 23.912], [1.542, 2.343, 20.128], [5.802, 5.868, 23.906], [9.378, 2.288, 20.246], [1.238, 0.575, 18.245], [6.954, 4.116, 23.472], [2.992, 5.86, 23.86], [4.077, 9.36, 20.208], [0.235, 4.113, 22.1], [9.619, 2.365, 22.379], [2.626, 7.59, 19.73], [2.956, 0.613, 21.901], [5.482, 4.113, 22.09], [2.993, 2.356, 23.865], [6.796, 5.836, 20.015], [9.62, 5.865, 22.375], [5.064, 9.228, 16.617], [0.55, 2.362, 23.916], [8.031, 2.43, 15.011], [6.584, 0.668, 18.016], [6.213, 0.313, 15.173], [6.862, 2.346, 19.968], [5.356, 2.431, 18.523], [0.115, 9.378, 18.648], [6.51, 4.139, 18.218], [1.406, 5.833, 14.045], [5.483, 7.611, 22.081], [4.365, 5.861, 22.386], [2.959, 7.601, 21.901], [8.241, 2.369, 23.844], [7.971, 7.552, 19.742], [1.592, 3.663, 17.949], [0.453, 7.452, 14.464], [1.702, 7.61, 23.486], [1.7, 4.11, 23.492], [8.21, 4.115, 21.887], [6.49, 7.541, 18.257], [5.322, 5.848, 18.544], [8.209, 0.619, 21.887], [6.95, 0.616, 23.47], [9.293, 5.868, 20.15], [2.686, 0.588, 19.783], [8.241, 9.366, 23.837], [2.635, 4.093, 19.835], [4.098, 2.311, 20.191], [7.943, 0.636, 19.77], [2.957, 4.103, 21.908], [0.551, 9.363, 23.913], [4.366, 9.361, 22.378], [4.317, 5.704, 16.37], [1.702, 0.611, 23.488], [1.476, 5.212, 15.918], [0.238, 7.616, 22.092], [7.987, 4.155, 19.729], [5.802, 9.365, 23.9], [8.242, 5.869, 23.839], [1.551, 9.356, 20.124], [8.212, 7.613, 21.884], [9.379, 9.476, 20.249], [4.095, 5.863, 20.224], [5.48, 0.615, 22.085], [4.053, 7.702, 15.727], [5.354, 9.26, 18.593], [4.008, 0.554, 18.18], [4.799, 2.488, 16.531], [4.25, 0.516, 15.969], [8.884, 10.051, 15.229], [9.321, 3.873, 18.181], [9.23, 7.878, 18.19], [0.132, 2.318, 18.619], [7.217, 9.277, 13.617], [3.995, 4.111, 18.353], [8.641, 3.278, 12.577], [2.494, 1.894, 15.676], [3.106, 3.944, 16.402], [6.678, 1.518, 12.852], [3.204, 6.724, 13.958], [7.83, 0.869, 16.218], [3.981, 7.584, 18.222], [0.676, 9.698, 14.222], [0.268, 4.92, 12.606], [0.102, 5.91, 17.82], [6.873, 9.403, 19.958], [5.248, 5.905, 13.124], [2.963, 9.459, 15.247]]}, "structure_after_r2SCAN": {"cell_angstrom": [10.5, 10.5, 29.0], "elements": "O O O O O Si Si O Si Si Si O Si Si O O O Si O Si Si O O Si Si Si O O O O O Si O O O O O O O O Si O O O Si O O O O O O O O Si O O O Si Si O Si Si Si O Si O Si O O O O O Hf O O O Hf O Hf O O O O O O O Hf O O O Hf Hf O O O O Hf O O O O O O Hf Hf O Hf O Hf O O Hf O O Hf Hf O O Hf O Hf O Hf O Hf O Hf O O Hf O Hf O O Hf O O O O O O O Hf Hf O O Zr O O O Zr La O O O Zr O O Zr O La O La O La O", "tags": "1010110000001111001011010011000100110011101000010101110010110100101101102112222212121122122122212121111111122221112221122112111222121212212112111111111111111111111111", "positions_angstrom": [[8.868, 7.649, 10.329], [6.463, 9.793, 5.084], [5.649, 7.43, 14.456], [7.145, 3.904, 5.465], [6.309, 3.831, 13.506], [9.436, 0.672, 8.898], [5.062, 9.721, 5.922], [4.737, 3.018, 6.008], [2.286, 0.317, 6.002], [1.471, 7.931, 7.271], [6.609, 5.971, 8.357], [3.157, 4.156, 7.738], [2.538, 2.05, 13.804], [9.345, 4.493, 11.835], [1.427, 8.059, 8.846], [9.097, 0.499, 17.804], [5.326, 6.929, 7.983], [5.747, 4.28, 6.2], [3.582, 8.136, 10.485], [3.699, 2.698, 7.198], [9.968, 8.736, 10.888], [2.579, 2.982, 9.923], [3.79, 0.089, 5.366], [7.45, 2.724, 13.419], [8.681, 3.822, 6.033], [6.807, 9.943, 8.351], [10.051, 9.918, 9.729], [0.948, 7.943, 11.194], [4.597, 8.189, 5.812], [6.177, 4.528, 7.75], [0.676, 4.201, 8.377], [3.778, 1.836, 9.855], [8.748, 3.639, 7.653], [8.982, 10.395, 5.145], [2.78, 3.67, 13.842], [6.848, 5.916, 9.929], [1.889, 9.407, 6.713], [8.011, 6.479, 7.636], [9.882, 2.087, 9.531], [7.785, 0.595, 8.941], [2.169, 4.332, 9.035], [4.516, 2.015, 8.417], [4.112, 1.362, 13.592], [9.978, 0.842, 7.361], [9.97, 1.032, 5.745], [5.452, 10.163, 7.461], [8.366, 7.775, 5.322], [3.535, 0.205, 9.916], [2.732, 6.909, 7.018], [8.304, 5.731, 12.13], [0.962, 0.732, 5.138], [4.729, 2.13, 11.137], [5.035, 10.06, 11.92], [2.117, 7.426, 10.144], [9.45, 2.54, 5.386], [2.49, 1.681, 6.875], [9.467, 9.296, 12.298], [7.912, 9.303, 5.663], [4.533, 9.496, 10.439], [5.973, 9.31, 9.645], [9.066, 6.73, 6.377], [7.698, 6.771, 11.037], [4.341, 6.862, 6.673], [4.889, 5.607, 5.768], [5.163, 1.157, 12.368], [9.337, 5.275, 5.695], [9.763, 3.588, 8.929], [6.58, 7.545, 11.878], [0.046, 7.358, 6.707], [2.334, 5.776, 9.883], [9.337, 4.476, 10.195], [7.828, 9.237, 7.297], [9.492, 9.156, 22.086], [1.479, 5.606, 19.411], [1.262, 7.708, 17.791], [0.104, 0.406, 21.807], [6.823, 7.405, 23.178], [5.672, 2.156, 23.617], [4.232, 2.154, 22.097], [2.864, 9.147, 23.559], [1.524, 1.161, 12.983], [0.42, 5.656, 23.623], [1.421, 2.134, 19.854], [5.672, 5.659, 23.617], [9.263, 2.083, 19.965], [1.137, 0.362, 17.962], [6.824, 3.906, 23.183], [2.862, 5.65, 23.571], [3.952, 9.135, 19.915], [0.105, 3.904, 21.81], [9.489, 2.156, 22.089], [2.522, 7.384, 19.434], [2.826, 0.404, 21.612], [5.352, 3.904, 21.801], [2.863, 2.146, 23.576], [6.685, 5.628, 19.724], [9.49, 5.656, 22.086], [5.02, 9.086, 16.355], [0.42, 2.153, 23.626], [8.09, 2.298, 14.846], [6.484, 0.492, 17.78], [6.185, 0.202, 14.964], [6.741, 2.151, 19.722], [5.249, 2.237, 18.29], [0.009, 9.163, 18.373], [6.407, 3.925, 17.941], [1.374, 5.775, 13.861], [5.353, 7.402, 21.791], [4.235, 5.652, 22.096], [2.83, 7.392, 21.611], [8.111, 2.159, 23.555], [7.862, 7.349, 19.456], [1.488, 3.453, 17.672], [0.412, 7.366, 14.301], [1.572, 7.401, 23.196], [1.57, 3.901, 23.202], [8.08, 3.906, 21.598], [6.375, 7.347, 17.985], [5.228, 5.638, 18.257], [8.079, 0.41, 21.598], [6.82, 0.406, 23.18], [9.176, 5.656, 19.851], [2.566, 0.376, 19.504], [8.111, 9.156, 23.547], [2.511, 3.888, 19.554], [3.968, 2.109, 19.917], [7.835, 0.44, 19.511], [2.827, 3.893, 21.618], [0.421, 9.153, 23.624], [4.237, 9.152, 22.089], [4.292, 5.48, 16.084], [1.572, 0.402, 23.198], [1.442, 5.089, 15.693], [0.108, 7.406, 21.802], [7.881, 3.946, 19.448], [5.672, 9.156, 23.61], [8.112, 5.66, 23.55], [1.43, 9.144, 19.845], [8.082, 7.404, 21.595], [9.261, 9.262, 19.96], [3.98, 5.693, 19.924], [5.35, 0.406, 21.795], [3.982, 7.538, 15.568], [5.259, 9.074, 18.334], [3.913, 0.362, 17.92], [4.703, 2.311, 16.29], [4.187, 0.36, 15.731], [8.856, 9.914, 15.101], [9.21, 3.645, 17.9], [9.121, 7.67, 17.905], [0.034, 2.112, 18.348], [7.188, 9.084, 13.559], [3.893, 3.924, 18.094], [8.673, 3.153, 12.43], [2.386, 1.725, 15.418], [3.026, 3.76, 16.155], [6.736, 1.382, 12.683], [3.171, 6.622, 13.754], [7.785, 0.746, 16.043], [3.871, 7.39, 17.874], [0.655, 9.635, 14.067], [0.279, 4.821, 12.444], [-0.014, 5.698, 17.556], [6.762, 9.203, 19.687], [5.231, 5.71, 13.065], [2.901, 9.3, 15.028]]}, "run_times": ["melt and quench of 2 cells with the learned potential PET-MAD, 64 runs (166 atoms): 2,901 to 5,282 s each on 4 vCPUs (AMD EPYC, Intel Xeon).", "r²SCAN relaxation, 128 runs (166 atoms): 140 to 1,942 s each on 16 vCPUs (AMD EPYC, Intel Xeon).", "HSE06 single point, 4 runs (166 atoms): 425 to 568 s each on 16 vCPUs (AMD EPYC)."]}